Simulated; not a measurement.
{"formula": "MoFe4Pt", "space_group": "F-43m", "property": "relaxed structure and formation energy", "method": {"name": "r²SCAN", "program": "dft", "known_error": "On magnetic metals in our tests, it missed measured formation enthalpies by 0.08 eV per atom and volumes by 2% on average. Its competing phases and elements may have used one too. Put on one zero, their energies agreed within 0.13 meV per atom in nine of ten, but about one magnetic run in fifty ended in another state."}, "notes": ["A learned potential took the relaxation's first steps, and DFT finished it. No distortion of lower symmetry was looked for, except any that an order of spins or orbitals brings, so the crystal may be unstable against one.", "The values with spin–orbit coupling rest on a further run, with no atom moved and the spins started along c. All the others leave it out.", "The hull is built from a list of measured and predicted phases of these elements, in the same method. Most of those were relaxed by a learned potential and then loosely by DFT, which in a few left the potential's cell as it was.", "In our tests the cohesive energies of 22 transition metals missed by 0.4 eV per atom on average, and a compound carries its elements' errors in proportion.", "The states at the Fermi level are averaged over about 0.1 eV.", "The formation energy is relative to bcc Mo, ferromagnetic bcc Fe and fcc Pt.", "Our list of phases has no other structure of this formula, so none was compared.", "r²SCAN puts the magnetic metals Cr, Fe and Co too low in energy beside many of their compounds, so one that has been made can seem unstable, most of all where that element is among its competing phases. In our tests, the formation energies of CoSb, Co₂P, Zr₂Co, HfCo₂, FeGe, FeSi and Cr₃Si lay about 0.1 to 0.2 eV per atom above measured ones, but those of Pt's alloys with Cr or Fe (CrPt₃, FePt, FePt₃ and Fe₃Pt) lay about as far below.", "r²SCAN can give a metal moments that are too large, or that the real one lacks, and can choose the wrong order."], "values": {"formation_energy_eV_per_atom": -0.031, "energy_above_hull_meV_per_atom": 119, "cohesive_energy_eV_per_atom": 5.03, "band_gap_eV": 0.0, "states_at_fermi_level_per_eV_per_atom": 0.58, "unenhanced_sommerfeld_coefficient_mJ_per_K2_per_mol_of_atoms": 1.38, "density_g_per_cm3": 11.15, "volume_Å3_per_atom": 12.77, "magnetic_order": "ferrimagnetic", "kind_of_order_is_decided_in_this_method": true, "net_moment_μB_per_formula_unit": 8.52, "formation_energy_with_spin_orbit_eV_per_atom": -0.028, "band_gap_with_spin_orbit_eV": 0.0, "states_at_fermi_level_with_spin_orbit_per_eV_per_atom": 0.61, "dimensions_of_bonding": 3, "is_polar": false, "nearest_neighbours_Å": {"Fe–Fe": 2.37, "Mo–Fe": 2.79, "Fe–Pt": 2.8}, "neighbours": {"Mo": "12 Fe at 2.79 Å and 4 Pt at 2.92 Å", "Fe": "6 Fe (3 at 2.37 and 3 at 2.40 Å), 3 Mo at 2.79 Å and 3 Pt at 2.80 Å [icosahedron]", "Pt": "12 Fe at 2.80 Å and 4 Mo at 2.92 Å"}, "lowest_mixture_of_other_formulas": [{"formula": "Fe5Pt", "space_group": "Cmmm", "share_of_atoms": 0.8, "formation_energy_eV_per_atom": -0.16, "structure_is_from": "Alexandria"}, {"formula": "Mo", "share_of_atoms": 0.133}, {"formula": "MoPt", "space_group": "Pmma", "share_of_atoms": 0.067, "formation_energy_eV_per_atom": -0.348, "structure_is_from": "the Materials Project"}], "energy_above_that_mixture_meV_per_atom": 119}, "structure": {"cell": {"a": 6.743}, "sites": [["Mo", "4a", 0, 0, 0], ["Fe", "16e", 0.6257, 0.6257, 0.6257], ["Pt", "4c", 0.25, 0.25, 0.25]], "relaxed_in": "r²SCAN", "before_relaxation": {"source": "a calculated one from the Alexandria database", "space_group": "F-43m", "cell": {"a": 6.687}, "sites": [["Mo", "4a", 0, 0, 0], ["Fe", "16e", 0.6248, 0.6248, 0.6248], ["Pt", "4c", 0.25, 0.25, 0.25]]}}, "run_times": {"relaxation_and_ground_state": ["The learned potential PET-OMat, first guess at the structure, which DFT may not use (6 atoms): 8 s on 4 vCPUs (Intel Xeon).", "r²SCAN single point, 5 runs (spin-polarised): from 7 s (6 atoms, 5×5×5 k-mesh) to 4.0 min (6 atoms, 8×8×8 k-mesh, light settings) on 4 vCPUs (AMD EPYC), summing to 9.4 min.", "r²SCAN relaxation (6 atoms, 8×8×8 k-mesh, spin-polarised, 5 steps): 15 s on 4 vCPUs (AMD EPYC).", "r²SCAN relaxation (6 atoms, 8×8×8 k-mesh, spin-polarised, 12 steps): 24 s on 16 vCPUs (AMD EPYC).", "r²SCAN single point, 9 runs: from 7 s (6 atoms, 8×8×8 k-mesh, light settings) to 57 s (6 atoms, 1,152 k-points, spin-polarised) on 4 vCPUs (AMD EPYC), summing to 3.5 min.", "r²SCAN single point (12 atoms, 256 k-points, spin-polarised, light settings): 17 s on 16 vCPUs (AMD EPYC).", "r²SCAN single point with band energies (6 atoms, 11×11×11 k-mesh, bands at 108 k-points, spin-polarised): 27 s on 4 vCPUs (AMD EPYC).", "r²SCAN single point with density of states (6 atoms, 6×6×6 k-mesh, 12×12×12 k-mesh for the density of states, spin-polarised): 15 s on 4 vCPUs (AMD EPYC).", "r²SCAN+SOC single point with density of states (6 atoms, 6×6×6 k-mesh, 12×12×12 k-mesh for the density of states): 56 s on 16 vCPUs (AMD EPYC).", "Together these used 82 vCPU-minutes."]}}